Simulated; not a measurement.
{"fragment": "CH3C(CH3)NH", "formula": "C3H7N", "face": "Mo(321)", "about": "Part of a network of reactions for the thermal atomic layer deposition of Mo on itself. The slab was cut from the crystal at rev-vdW-DF2's lattice (a = 3.149 Å), and is 8.2 Å thick, with its lowest 45% of atoms held. It has narrow (110) terraces, between close-packed steps. In rev-vdW-DF2's tests of this slab with Cl, CO and an adatom, a finer k-mesh than the energies' moved an energy of adsorption by up to 0.02 eV (0.9%), a wider cell (where the site was the same) by 0.010 eV (0.5%), and more held layers by 0.007 eV (0.4%), where the percentages are of those energies' mean size.", "method": "Plane-wave PAW DFT. rev-vdW-DF2 made the structures and vibrations, from starts that learned potentials proposed, and r²SCAN+rVV10, optB88-vdW and RPBE are single points on those structures. optB88-vdW is close kin to rev-vdW-DF2, so their agreement shows little, and RPBE has no dispersion, so it binds large fragments too weakly. A star marks what is adsorbed. Each fragment is alone in its cell on a clean face, where a film that grows is crowded and rough. Energies are electronic, with no zero-point energy unless they say so. The slab is Mo66, with its lowest 30 atoms held, in a cell of 1.11 nm² by 25 Å, with a dipole correction. Its k-mesh is 2×2 shifted for structures and 3×3 for energies, which are extrapolated from a Gaussian smearing of 0.2 eV. Each energy had a search for lower electronic states. rev-vdW-DF2's also tested for a magnet, and the other methods have spin only where it found one. Free molecules and solids were relaxed in rev-vdW-DF2 too, in cells and meshes of their own, and each method has one cutoff for them and the slab. Atoms count as bonded within 1.22 times the sum of their covalent radii plus 0.1 Å, and hollows of different stacking aren't told apart. Wavenumbers are with the slab held still, so by the reduced mass the stretch of a bond to one of its atoms is too low, by up to about half where that atom is much the lighter.", "search": "The learned potential PET-MAD relaxed 112 starts, which were made by docking it at random sites. It then tried 64 changes to the lowest. Another learned potential relaxed 144 more starts. DFT relaxed 5 of the proposed structures.", "known_errors": ["Against 9 binding energies of H, O and small molecules on Ru, Rh and Ir, derived from measurements, the mean absolute error was 0.33 eV (29% of the mean size) in rev-vdW-DF2, 0.49 (43%) in r²SCAN+rVV10, 0.33 (29%) in optB88-vdW and 0.29 (25%) in RPBE. In rev-vdW-DF2, all of them were too strong. RPBE's error is mostly that of NH₃ and two alkanes, which it binds too weakly or not at all. In rev-vdW-DF2, 7 differences between them of over 0.2 eV (0.61 on average) were 25% off, and 100% had the right sign. So rev-vdW-DF2 missed our pass mark (0.2 eV and 25%, with differences under 50% off and 85% right in sign). Trends between faces are barely tested. No measured case had a halogen, a precursor or a large ligand, or was on Mo or a compound.", "A random 75 early fragments were searched again, about three times as hard and from another seed. In rev-vdW-DF2 that found a state over 0.1 eV lower (3% of a mean formation energy) in 6 of them, by at most 0.8 eV. The larger ones among them had had about 50 to 65 starts on PET-MAD, where later ones have 112."], "adsorption_energy_eV": {"reaction": "CH3C(CH3)NH(g) → CH3C(CH3)NH*", "rev-vdW-DF2": -2.37, "r²SCAN+rVV10": -2.6, "optB88-vdW": -2.37, "RPBE": -1.42, "range": "1.18 eV, 54% of their mean size (0.23 eV without RPBE)", "signs": "agree"}, "formation_energy_eV": {"reaction": "3 CH4(g) + NH3(g) → CH3C(CH3)NH* + 4 H2(g)", "rev-vdW-DF2": 0.76, "r²SCAN+rVV10": 0.92, "optB88-vdW": 0.71, "RPBE": 2.06, "range": "1.35 eV, 121% of their mean size (0.21 eV without RPBE)", "signs": "agree"}, "desorption": {"about": "Whole, by detailed balance with an ideal gas, assuming that every collision sticks with no barrier, on 15 sites a nm². It may react sooner. The adsorbate's atoms vibrate harmonically on a rigid slab, with imaginary modes and those under 50 cm⁻¹ raised to that, which understates the entropy of what is loosely bound.", "°C": [200, 300, 400], "rev-vdW-DF2_zero_point_change_on_adsorbing_eV": 0.01, "free_energy_of_adsorption_at_10_Pa_eV": {"rev-vdW-DF2": [-1.03, -0.75, -0.48], "r²SCAN+rVV10": [-1.26, -0.99, -0.72], "optB88-vdW": [-1.03, -0.75, -0.48], "RPBE": [-0.08, 0.2, 0.47]}, "log10_rate_constant_per_s": {"rev-vdW-DF2": [-6.9, -2.6, 0.3], "r²SCAN+rVV10": [-9.4, -4.7, -1.4], "optB88-vdW": [-6.9, -2.6, 0.3], "RPBE": [3.2, 5.7, 7.5], "range": [12.6, 10.4, 8.9], "range_without_RPBE": [2.5, 2.1, 1.7]}}, "in_rev-vdW-DF2": {"bonded": "C to 1 Mo; N to 2 Mo", "bonds_to_the_slab_Å": {"C5–Mo(s)": [2.22], "N10–Mo(s)": [2.1, 2.2]}, "own_bonds_Å": {"C1–C5": 1.51, "C5–C6": 1.51, "C5–N10": 1.42}, "bader_charge_e": -0.63, "bader_charges_e": {"C1": 0.02, "C5": 0.16, "C6": 0.02, "N10": -1.18}, "work_function_eV": {"clean": 4.45, "with_it": 4.11}, "d_band_centre_of_the_bonded_atoms_when_clean_eV": -0.15, "largest_move_of_a_slab_atom_Å": 0.11, "wavenumbers_cm-1": "45 96 114 189 211 229 242 346 389 454 552 690 776 923 961 982 1040 1100 1229 1278 1342 1357 1408 1417 1434 1436 2862 2874 2912 2962 3005 3008 3319", "poses_and_their_eV_above_it_on_the_structures_mesh": [["C to 1 Mo; N to 2 Mo", 0.0], ["C to 1 Mo; N to 2 Mo", 0.08], ["C to 1 Mo; N to 2 Mo", 0.11]], "structure_Å": "C1 0.00 0.00 3.23; H2 0.44 0.93 2.83; H3 0.53 -0.24 4.18; H4 -1.05 0.20 3.48; C5 0.10 -1.16 2.26; C6 -0.58 -2.42 2.72; H7 -1.66 -2.26 2.86; H8 -0.16 -2.76 3.69; H9 -0.45 -3.25 2.01; N10 1.39 -1.32 1.66; H11 2.05 -0.57 1.92; Mo(s) -0.01 -0.64 0.10; Mo(s) 2.06 -2.54 0.09"}, "run_times": ["a search for a fragment's poses with the learned potential PET-MAD (77 atoms): 303 s on 16 vCPUs (AMD EPYC).", "relaxations with a learned potential, and not DFT (77 atoms): 16 s on one shared H100.", "rev-vdW-DF2 relaxation of a slab, 6 runs (66 to 77 atoms): 29 to 213 s each on 16 vCPUs (AMD EPYC, Intel Xeon).", "rev-vdW-DF2 single point on a slab, with a search for lower electronic states, 3 runs (66 to 77 atoms): 16 to 816 s each on 16 vCPUs (AMD EPYC, Intel Xeon).", "r²SCAN+rVV10 single point on a slab, with a search for lower electronic states, 2 runs (66 to 77 atoms): 117 to 224 s each on 16 vCPUs (AMD EPYC).", "optB88-vdW single point on a slab, with a search for lower electronic states, 2 runs (66 to 77 atoms): 36 to 239 s each on 16 vCPUs (AMD EPYC, Intel Xeon).", "RPBE single point on a slab, with a search for lower electronic states, 2 runs (66 to 77 atoms): 34 to 92 s each on 16 vCPUs (AMD EPYC, Intel Xeon).", "rev-vdW-DF2 force constants of an adsorbate by finite differences in the DFT code, 2 runs (77 atoms): 552 to 796 s each on 16 vCPUs (AMD EPYC, Intel Xeon)."]}